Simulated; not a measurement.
{"material": "amorphous Al₇₃Si₂₇ oxynitride with 26% N", "family": "silicate glasses and oxynitrides", "design": {"base": "Al", "second": "Si", "second_percent": 27, "third": null, "third_percent": 0, "fourth": null, "fourth_percent": 0, "nitrogen": 26}, "nominal_atomic_percent": {"Al": 29.83, "N": 15.37, "O": 43.76, "Si": 11.03}, "method": "One cell of this glass, which learned potentials quenched from the melt and DFT then relaxed. One cell's values scatter about the glass's. Springs kept the hot anions from pairing. So fast a quench leaves more disorder than a real glass has, and the composition may really crystallise or unmix. VASP then calculated the cells in r²SCAN+rVV10 at one k-point, without spin. A cell counts as relaxed if no force is over 0.15 eV/Å. A learned potential proposes how the ions follow a strain or a field, and directions in which it slides are pinned. That can leave one cell's modulus a fifth too high. The moduli are Voigt's averages, an upper bound. Neighbours are counted within 1.32 times the cation's usual distance to its three nearest anions, and their means are over the cations. The mean bond length averages each kind of bond's median. The formation energy is from the elements' crystals and molecules, whose runs had their own cutoff and k-meshes, with no correction. The electrons' responses are plain r²SCAN's. The spectrum is of independent electrons on a finer mesh, with the empty bands raised by HSE06's shift. Tauc's line is fitted where α is 30,000 to 200,000 per cm, and no gap is given where it ends well below the cells' lowest transitions. The index is at 633 nm, from ε∞ in a finite field, with that spectrum's dispersion.", "check_against_measurements": {"summary": "Against measurements on dense films and bulk glasses of oxides and oxynitrides, this method's mean error, and its root-mean-square error in a change, were: density 1% low and 5% (45 cases); Young's modulus 18% low and 21% (29 cases); index 1% high and 3% (34 cases); dielectric constant κ 3% low and 37% (76 cases); Tauc gap 13% low and 23% (31 cases, and 1 with no value). Over amorphous materials of all sorts, they were 1% high and 2% for 50 bond lengths, and 1% high and 13% for 53 coordination numbers. No formation energy or thermal conductivity was compared.", "properties": {"density": {"bar": "met", "least_change_taken_as_resolved": "12%"}, "Young's modulus": {"bar": "missed, with an error in a change of 21% (23% among films), against a bar of 11% and 64% for predicting no change", "least_change_taken_as_resolved": "26%"}, "refractive index": {"bar": "missed, with an error in a change of 4.1% among films, against a bar of 3.5% and 19% for predicting no change", "least_change_taken_as_resolved": "7%"}, "dielectric constant κ": {"bar": "missed, with an error in a change of 37% (45% among films), against a bar of 15% and 90% for predicting no change", "least_change_taken_as_resolved": "45%"}, "Tauc gap": {"bar": "missed, with an error in a change of 23%, against a bar of 9% and 39% for predicting no change", "least_change_taken_as_resolved": "26%"}, "mean bond length": {"bar": "missed, with an error in a change of 2.7% among films, against a bar of 2% and 22% for predicting no change", "least_change_taken_as_resolved": "4%"}, "mean coordination number": {"bar": "missed, with an error in a change of 13% (15% among films), against a bar of 10% and 69% for predicting no change", "least_change_taken_as_resolved": "17%"}}}, "atoms_in_the_cell": {"Al": 31, "N": 15, "O": 44, "Si": 10}, "density_g_per_cm3": 3.005, "youngs_modulus_gpa": 158.656, "mean_coordination": 4.39, "mean_bond_length_angstrom": 1.804, "formation_energy_ev_per_atom": -2.613, "bulk_modulus_gpa": 122.577, "shear_modulus_gpa": 61.769, "failures": [], "structure_from_the_learned_potential": {"cubic_cell_side_angstrom": 10.426, "positions_angstrom": {"Al": [[8.675, 9.176, 9.875], [2.393, 0.381, 6.034], [5.375, 1.024, 6.504], [2.305, 7.49, 5.715], [10.126, 0.671, 0.734], [8.199, 7.209, 4.37], [8.444, 1.771, 5.912], [3.731, 0.741, 3.658], [5.821, 6.527, 2.337], [5.359, 2.647, 8.852], [1.516, 4.771, 10.301], [9.26, 3.03, 8.757], [8.498, 5.18, 6.493], [6.546, 9.571, 4.708], [4.639, 3.606, 3.172], [4.81, 9.141, 1.998], [7.467, 3.937, 2.502], [1.474, 9.508, 3.109], [9.111, 5.929, 1.575], [8.019, 9.108, 2.061], [5.692, 6.649, 5.692], [2.146, 4.238, 4.872], [2.707, 9.905, 0.419], [0.358, 7.855, 0.749], [10.322, 0.318, 7.801], [2.518, 7.136, 8.793], [6.302, 3.812, 5.73], [10.073, 7.876, 6.96], [0.355, 3.414, 2.206], [7.034, 7.349, 0.023], [5.682, 10.092, 9.402]], "N": [[1.394, 7.064, 2.126], [9.053, 6.801, 5.898], [0.95, 3.132, 9.013], [9.753, 4.86, 7.902], [10.341, 5.835, 0.101], [3.087, 5.816, 0.15], [8.84, 7.871, 0.885], [8.284, 0.094, 0.967], [1.74, 0.537, 4.283], [6.385, 1.313, 9.618], [2.086, 8.214, 10.359], [6.518, 5.356, 6.809], [6.454, 6.667, 4.077], [5.292, 4.4, 9.37], [7.685, 6.062, 9.319]], "O": [[4.959, 10.154, 7.692], [3.062, 9.18, 6.15], [9.588, 6.66, 3.273], [9.278, 1.711, 7.489], [8.015, 8.995, 3.862], [0.429, 9.588, 1.667], [3.959, 1.059, 5.476], [10.055, 9.567, 6.628], [10.033, 10.217, 9.458], [0.997, 3.213, 3.917], [6.423, 8.361, 1.744], [4.042, 2.09, 2.71], [3.823, 4.222, 4.58], [1.643, 0.875, 7.613], [5.214, 9.976, 3.565], [3.647, 2.116, 8.843], [5.603, 2.669, 6.966], [9.61, 7.701, 8.698], [6.317, 3.648, 3.911], [9.259, 4.215, 2.347], [1.568, 5.937, 4.712], [5.864, 8.521, 6.069], [1.788, 0.883, 10.304], [1.418, 7.483, 7.228], [3.026, 9.884, 2.268], [4.497, 9.777, 0.289], [7.068, 2.582, 1.54], [7.566, 3.54, 8.536], [4.918, 4.806, 1.867], [8.111, 3.519, 5.768], [0.13, 1.642, 2.27], [9.577, 1.36, 4.698], [1.555, 3.771, 6.414], [6.976, 8.855, 9.428], [1.185, 8.267, 4.398], [3.975, 6.993, 5.968], [6.925, 0.679, 5.647], [5.502, 6.637, 0.374], [7.375, 5.621, 1.82], [4.061, 7.495, 2.209], [9.115, 2.18, 10.334], [1.672, 3.861, 1.314], [4.074, 7.869, 8.338], [1.912, 5.436, 8.524]], "Si": [[4.672, 5.244, 0.241], [4.422, 8.622, 6.959], [0.491, 1.618, 3.912], [0.99, 4.333, 7.774], [0.755, 6.844, 3.622], [6.7, 4.931, 8.552], [2.793, 7.103, 1.193], [7.564, 1.57, 0.396], [2.092, 1.849, 8.994], [9.359, 6.097, 9.134]]}}, "structure_relaxed_by_dft": {"cubic_cell_side_angstrom": 10.393, "positions_angstrom": {"Al": [[8.655, 9.133, 9.822], [2.383, 0.383, 6.019], [5.355, 1.025, 6.489], [2.293, 7.46, 5.716], [10.109, 0.674, 0.714], [8.175, 7.185, 4.352], [8.41, 1.772, 5.881], [3.713, 0.726, 3.639], [5.793, 6.502, 2.34], [5.353, 2.639, 8.828], [1.512, 4.749, 10.258], [9.219, 3.03, 8.715], [8.475, 5.169, 6.466], [6.535, 9.543, 4.696], [4.63, 3.576, 3.152], [4.804, 9.112, 1.994], [7.45, 3.931, 2.496], [1.455, 9.459, 3.107], [9.076, 5.916, 1.554], [8.007, 9.092, 2.049], [5.677, 6.632, 5.676], [2.139, 4.208, 4.86], [2.693, 9.883, 0.44], [0.354, 7.83, 0.753], [10.287, 0.325, 7.764], [2.521, 7.101, 8.79], [6.276, 3.806, 5.708], [10.045, 7.868, 6.932], [0.361, 3.405, 2.183], [7.003, 7.332, 0.051], [5.659, 10.055, 9.375]], "N": [[1.391, 7.053, 2.147], [9.04, 6.783, 5.873], [0.955, 3.128, 8.994], [9.724, 4.842, 7.88], [10.325, 5.833, 0.094], [3.066, 5.806, 0.151], [8.814, 7.846, 0.88], [8.265, 0.101, 0.951], [1.729, 0.533, 4.27], [6.374, 1.303, 9.576], [2.079, 8.192, 10.34], [6.501, 5.351, 6.79], [6.442, 6.641, 4.07], [5.259, 4.389, 9.338], [7.659, 6.038, 9.313]], "O": [[4.932, 10.123, 7.673], [3.044, 9.148, 6.138], [9.544, 6.64, 3.249], [9.256, 1.72, 7.448], [7.999, 8.968, 3.846], [0.424, 9.557, 1.661], [3.948, 1.052, 5.452], [10.027, 9.554, 6.578], [10.001, 10.19, 9.41], [0.993, 3.203, 3.894], [6.413, 8.331, 1.734], [4.04, 2.063, 2.672], [3.817, 4.192, 4.563], [1.637, 0.878, 7.596], [5.2, 9.941, 3.561], [3.647, 2.084, 8.829], [5.577, 2.67, 6.941], [9.552, 7.697, 8.661], [6.301, 3.62, 3.894], [9.236, 4.211, 2.327], [1.567, 5.904, 4.712], [5.851, 8.499, 6.054], [1.758, 0.887, 10.292], [1.404, 7.458, 7.23], [3.013, 9.843, 2.279], [4.482, 9.748, 0.297], [7.047, 2.591, 1.518], [7.527, 3.529, 8.507], [4.889, 4.791, 1.869], [8.088, 3.52, 5.742], [0.13, 1.638, 2.244], [9.516, 1.367, 4.645], [1.549, 3.722, 6.393], [6.95, 8.822, 9.395], [1.167, 8.235, 4.411], [3.964, 6.965, 5.958], [6.909, 0.676, 5.639], [5.47, 6.62, 0.375], [7.342, 5.608, 1.805], [4.055, 7.468, 2.223], [9.1, 2.183, 10.29], [1.689, 3.829, 1.291], [4.073, 7.833, 8.328], [1.938, 5.406, 8.481]], "Si": [[4.646, 5.227, 0.243], [4.406, 8.593, 6.947], [0.483, 1.606, 3.886], [0.994, 4.314, 7.747], [0.737, 6.814, 3.633], [6.668, 4.925, 8.529], [2.782, 7.083, 1.206], [7.547, 1.567, 0.383], [2.088, 1.848, 8.977], [9.327, 6.084, 9.106]]}}, "run_times": ["melt and quench on the learned potential PET-MAD-S 1.6 (with VASP's single points, to correct its pressure), 6 runs (98 to 100 atoms): 2,518 to 10,465 s each on 4 vCPUs (AMD EPYC, Intel Xeon).", "r²SCAN+rVV10 relaxation in VASP, 6 runs (98 to 100 atoms): 286 to 575 s each on 16 vCPUs (AMD EPYC).", "r²SCAN response to a field in VASP, 4 runs (98 to 100 atoms): 375 to 725 s each on 16 vCPUs (AMD EPYC, Intel Xeon).", "r²SCAN+rVV10 force constants in VASP, 4 runs (98 to 100 atoms): 345 to 1,360 s each on 16 vCPUs (AMD EPYC, Intel Xeon).", "r²SCAN+rVV10 elastic constants in VASP, 6 runs (98 to 100 atoms): 436 to 1,611 s each on 16 vCPUs (AMD EPYC, Intel Xeon).", "HSE06 levels in VASP, 4 runs (98 to 100 atoms): 85 to 122 s each on 16 vCPUs (AMD EPYC, Intel Xeon).", "r²SCAN optical spectrum in VASP, 4 runs (98 to 100 atoms): 289 to 786 s each on 16 vCPUs (AMD EPYC, Intel Xeon)."]}